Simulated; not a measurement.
{"formula": "YCu6Ga4", "space_group": "P-6m2", "property": "optical response and colour of a metal", "method": {"name": "r²SCAN", "program": "dft", "known_error": "In our tests on 21 metals, its reflectance near 633 nm missed the measured one by 4 percentage points in the median, but by 19 to 28 in copper, TiN and AuAl₂, and in an earlier test by 38 in VN."}, "notes": ["The spectrum is that of independent particles, without local fields or spin–orbit coupling. The free electrons' damping isn't calculated, but taken as 0.1 eV. The transitions between bands are smeared by 0.1 eV, and their lifetimes, which would smooth peaks and dips, are left out.", "A reflectance is a flat surface's at normal incidence, and the colour is that of its mirror reflection in daylight. They and ε are means over polarisations. The film is free-standing and has that mean ε, and the sunlight is AM1.5G. The sphere is far smaller than the wavelength, and a value for a range is a mean over photon energy.", "r²SCAN puts the filled d bands of Cu too high, so any transitions from them begin too low, in a true metal by some tenths of an eV.", "The lowest plasmon is taken as the first energy at which ε₁ rises through zero with an ε₂ under 2, or under 5 if that zero is sharp. The strongest peak of energy loss can lie far higher. Over 8 eV ε₁ often grazes zero, so the plasmon can be many eV wide, and another zero could have counted. Its energy hasn't been tested against measurement."], "values": {"unscreened_plasma_energy_of_free_electrons_eV": 5.58, "least_unscreened_plasma_energy_over_polarisations_eV": 5.19, "polarisation_of_plasmon_and_onset": "along c", "lowest_plasmon_eV": 14.42, "interband_onset_eV": null, "reflectance_percent": {"450 nm": 53, "550 nm": 62, "633 nm": 65, "650 nm": 65}, "permittivity_at_633_nm": {"ε1": -9.9, "ε2": 18}, "interband_ε2": {"0.5 eV": 105, "0.75 eV": 59, "1 eV": 30, "1.25 eV": 31, "1.5 eV": 22, "2 eV": 17, "3 eV": 10, "5 eV": 7.3}, "plasmonic_quality_−ε1/ε2_at_633_nm": 0.54, "colour_CIELAB": {"L*": 83, "a*": 0, "b*": 8, "C*": 8}, "sunlight_absorbed_by_an_opaque_piece_percent": 32, "daylight_through_a_10_nm_film_percent": 27, "width_of_hyperbolic_range_eV": 0.0, "absorption_of_a_small_sphere_in_water_um2_per_um3": {"400 to 700 nm": 19, "700 to 1350 nm": 4.1}, "mean_interband_ε2_from_800_to_2500_nm": 45}, "structure": {"cell": {"a": 6.838, "c": 3.975}, "sites": [["Y", "1a", 0, 0, 0], ["Cu", "3j", 0.5398, 0.4602, 0], ["Cu", "3k", 0.2093, 0.7907, 0.5], ["Ga", "1c", "1/3", "2/3", 0], ["Ga", "3k", 0.8045, 0.1955, 0.5]], "relaxed_in": "r²SCAN", "starting_structure": "a calculated one from the Alexandria database"}, "ground_state": {"method": "r²SCAN", "program": "dft", "energy_above_hull_meV_per_atom": 47, "magnetic_order": "none"}, "notes_on_the_results": {"notes": ["The free electrons' plasma energy is 5.58 eV (5.2 across c and 6.3 along c). The plasmon is given for light polarised along c, where the crystal conducts best. That polarisation's ε₁ first rises through zero at 2.90 eV, but with an ε₂ of 7.6 that is too damped to count as a plasmon. The lowest zero that is sharp, or has little loss, is the plasmon at 14.42 eV.", "For light polarised along c, the ε₂ of the transitions between bands is already over 1 at 0.3 eV, the lowest energy that is looked at, so no onset is given. A clear window, in which it stays under 1 just above the plasmon, is looked for only where the plasmon lies under 5 eV.", "At 633 nm, depending on the polarisation, it reflects 64% across c and 67% along c, a contrast of 3 points.", "The absorption of a small sphere of it in water has no strong, clear peak between 0.5 and 5 eV, but rises to 74 μm² per μm³ by 5 eV. The sphere's plasmon needs ε₁ near −3.5 and a small ε₂.", "From 2.91 eV to 3.64 eV, ε₁ is negative for one polarisation and positive for another. But to count as hyperbolic it has to be larger in size than ε₂ in both, and no such range is 0.05 eV wide. Within that stretch it comes nearest at 3.30 eV, where ε is −3.5 + 12i across c and 3.2 + 11i along c."]}, "run_times": {"this_property": ["r²SCAN single point with independent-particle optics (11 atoms, 539 k-points, 146 bands, k·p interpolation between the k-points): 2.3 min on 4 vCPUs (AMD EPYC)."]}}